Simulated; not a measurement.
{"formula": "Pd7Ga2Sn", "space_group": "I4/mmm", "property": "plasma frequency and Fermi velocity", "method": {"name": "r²SCAN", "program": "The DFT code and BoltzTraP2 26.3.1", "known_error": "In our tests on 28 metals, its plasma frequencies missed the measured ones by 13% in the median and were mostly too high, most of all in the magnets Fe and FeSn, at 1.7 and 2.6 times the measured."}, "notes": ["BoltzTraP2 interpolated the bands from 2044 irreducible k-points. The sums over the Fermi surface are at 300 K, without spin–orbit coupling. The plasma frequency is Drude's, unscreened. All electrons are taken to have one mean free path λ, which isn't calculated. Correlations that make electrons heavier are left out."], "structure": {"cell": {"a": 4.065, "c": 19.564}, "sites": [["Pd", "2a", 0, 0, 0], ["Pd", "4d", 0, 0.5, 0.25], ["Pd", "8g", 0, 0.5, 0.0994], ["Ga", "4e", 0, 0, 0.1747], ["Sn", "2b", 0, 0, 0.5]], "relaxed_in": "r²SCAN", "starting_structure": "a calculated one from the Alexandria database"}, "values": {"plasma_frequency_eV": 4.24, "rms_fermi_velocity_1e5_m_per_s": 6.73, "resistivity_times_mean_free_path_1e-16_ohm_m2": 19.8, "lowest_plasma_frequency_eV": 3.95, "highest_plasma_frequency_eV": 4.37, "resistivity_times_mean_free_path_along_best_axis_1e-16_ohm_m2": 19.2, "resistivity_times_mean_free_path_along_worst_axis_1e-16_ohm_m2": 21.3}, "ground_state": {"method": "r²SCAN", "program": "dft", "energy_above_hull_meV_per_atom": 58, "magnetic_order": "none"}, "notes_on_the_results": {"notes": ["The plasma frequency is 4.37 eV in the ab plane and 3.95 along c, with a root mean square of 4.24. On their own k-mesh, these sums have 0.25 states per eV and atom at the Fermi level.", "The resistivity times λ is 19.2 × 10⁻¹⁶ Ω m² in the ab plane and 21.3 along c, with a harmonic mean of 19.8."]}, "run_times": {"this_property": ["r²SCAN single point with band energies (10 atoms, 288 k-points, bands at 60 k-points): 39 s on 4 vCPUs (Intel Xeon).", "r²SCAN single point with band energies, 9 runs (10 atoms, 288 k-points): from 11 s (bands at 302 k-points) to 39 s (bands at 1,022 k-points) on 16 vCPUs, summing to 2.9 min.", "BoltzTraP2, band interpolation and Boltzmann transport, 5 runs (10 atoms, 6 bands): from 7 s (60 irreducible k-points) to 27 s (2,044 irreducible k-points) on 4 vCPUs (Intel Xeon), summing to 60 s.", "Together these used 52 vCPU-minutes."]}}